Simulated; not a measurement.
{"formula": "TlSc2I6", "space_group": "C2/m", "property": "magnetic ground state among collinear orders", "method": {"name": "r²SCAN+rVV10", "program": "dft", "known_error": "On insulators without a U in our tests, it told rightly whether a magnet has a net moment or is an antiferromagnet in 124 of 135, missed measured ordered moments by 0.4 μB on average, and gave an order to 9 of 22 that really have none. Its competing phases and elements may have used any of our builds. Put on one zero, their energies agreed within 0.13 meV per atom in nine of ten, but about one magnetic run in fifty ended in another state."}, "notes": ["The moments are spins alone, and a site's is that within a sphere whose radius is about 0.4 of its atom's shortest bond.", "The values with spin–orbit coupling rest on a further run, with no atom moved and the spins started along c. All the others leave it out.", "Without a U, the gap in r²SCAN+rVV10 of a compound with moments on an open d shell can be several times too narrow."], "caution": "Some of these results are doubtful; see the notes after them.", "structure": {"cell": {"a": 7.451, "b": 12.602, "c": 7.697, "beta": 91.35}, "sites": [["Tl", "2a", 0, 0, 0], ["Sc", "4h", 0, 0.3481, 0.5], ["I", "4i", 0.3691, 0, 0.7437], ["I", "8j", 0.1746, 0.1791, 0.2875]], "relaxed_in": "r²SCAN+rVV10", "starting_structure": "a calculated one from the Alexandria database"}, "values": {"magnetic_order": "antiferromagnetic", "kind_of_order_is_decided_in_this_method": false, "net_moment_μB_per_formula_unit": 0.0, "site_moments_μB": {"Sc": [0.34, -0.34]}, "with_spin_orbit": {"sizes_of_spin_moments_μB": {"Sc": 0.33}}, "without_it_on_the_same_k_points": {"sizes_of_spin_moments_μB": {"Sc": 0.34}}, "list_of_orders": [{"order": "the ground state's order (spins opposed in 2/3 of the Sc–Sc pairs at 4.28 Å and all at 7.58 Å)", "energy_meV_per_magnetic_atom": -5.4}, {"order": "spins opposed in 2/3 of the Sc–Sc pairs at 4.28 Å and none at 7.58 Å", "energy_meV_per_magnetic_atom": -3.9}, {"order": "parallel spins", "energy_meV_per_magnetic_atom": 0}, {"order": "spins opposed in none of the Sc–Sc pairs at 4.28 Å and all at 7.58 Å", "energy_meV_per_magnetic_atom": 5.0}, {"order": "spins opposed in all of the Sc–Sc pairs at 4.28 Å and all at 7.58 Å (0.2 μB on Sc)", "energy_meV_per_magnetic_atom": 23}]}, "ground_state": {"method": "r²SCAN+rVV10", "program": "dft", "energy_above_hull_meV_per_atom": 70}, "notes_on_the_results": {"notes": ["By their coarse meshes of k-points, the list's energies can be several meV off.", "The crystal's relaxation began in space group P-31m with 9 atoms in the primitive cell, and didn't keep that symmetry.", "The magnetic order is undecided, since the lowest states are too close to rank with confidence. One of them has a net moment of 1.0 μB per formula unit, and the values are for another. Spins are parallel out to 3.83 Å, and opposed in all of the Sc–Sc pairs at 4.47 Å.", "This is the lowest state found from 13 collinear starts. The list's distances and energies, per Sc, are from rougher runs with fewer k-points, on the structure to which parallel spins first relaxed. With the two compared states relaxed and with the full k-points, this state lies 0.6 meV per Sc below parallel spins. The list leaves out further states, from +5.3 up. In the list, the states at −3.9, 0, +5.0 and +23 are metals.", "The starting structure's symmetry leaves electrons in a partly filled degenerate level, which this order's lower symmetry splits. Parallel spins weren't found with the same distortion, so the small difference between the two may hold more than a coupling of the spins.", "The ground state's band edges weren't searched for again with spin–orbit coupling, so its gap with that may be too wide."]}}